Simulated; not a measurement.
{"formula": "CsCdAlF6", "space_group": "Imma", "property": "relaxed structure and formation energy", "method": {"name": "r²SCAN", "program": "dft", "known_error": "On oxides and halides in our tests, it missed measured formation enthalpies by 0.07 eV per atom and volumes by 1% on average. Its competing phases and elements may have used any of our builds. Put on one zero, their energies agreed within 0.13 meV per atom in nine of ten, but about one magnetic run in fifty ended in another state."}, "notes": ["A learned potential took the relaxation's first steps, and DFT finished it. No distortion of lower symmetry was looked for, except any that an order of spins or orbitals brings, so the crystal may be unstable against one.", "The hull is built from a list of measured and predicted phases of these elements, in the same method. Most of those were relaxed by a learned potential and then loosely by DFT, which in a few left the potential's cell as it was.", "A label such as F1 counts that element's sites, in the structure's order.", "The formation energy is relative to bcc Cs, hcp Cd, fcc Al and F₂ molecules.", "The gap of a halide in r²SCAN is typically 25 to 35% too narrow, by our tests."], "structure": {"cell": {"a": 7.248, "b": 7.657, "c": 10.259}, "sites": [["Cs", "4e", 0, 0.25, 0.6048], ["Cd", "4a", 0, 0, 0], ["Al", "4c", 0.25, 0.25, 0.25], ["F", "4e", 0, 0.25, 0.261], ["F", "4e", 0, 0.25, 0.8987], ["F", "16j", 0.2402, 0.0841, 0.1261]], "relaxed_in": "r²SCAN", "before_relaxation": {"source": "a calculated one from the Alexandria database", "space_group": "Imma", "cell": {"a": 7.351, "b": 7.778, "c": 10.467}, "sites": [["Cs", "4e", 0, 0.25, 0.6068], ["Cd", "4a", 0, 0, 0], ["Al", "4c", 0.25, 0.25, 0.25], ["F", "4e", 0, 0.25, 0.2624], ["F", "4e", 0, 0.25, 0.8987], ["F", "16j", 0.2395, 0.0845, 0.127]]}}, "values": {"formation_energy_eV_per_atom": -3.282, "energy_above_hull_meV_per_atom": 0, "cohesive_energy_eV_per_atom": 4.46, "band_gap_eV": 5.45, "gap_is_direct": true, "least_direct_gap_eV": 5.45, "density_g_per_cm3": 4.51, "volume_Å3_per_atom": 15.82, "magnetic_order": "none", "dimensions_of_bonding": 3, "is_polar": false, "nearest_neighbours_Å": {"Al–F": 1.8, "Cd–F": 2.18, "Cs–F": 3.02}, "neighbours": {"Cs": "12 F at 3.02 to 3.62 Å [6 more F at 4.07 to 4.15 Å]", "Cd": "6 F (2 at 2.18 and 4 at 2.26 Å) [CdF₆ octahedron, angles 79 to 101°]", "Al": "6 F (4 at 1.80 and 2 at 1.82 Å) [AlF₆ octahedron]", "F1": "2 Al at 1.82 Å (173° apart)", "F2": "2 Cd at 2.18 Å (123° apart) and 3 Cs (1 at 3.02 and 2 at 3.62 Å)", "F3": "1 Al at 1.80 Å, 1 Cd at 2.26 Å (Al–F–Cd 129°) and 2 Cs at 3.18 and 3.28 Å"}, "shortest_distances_of_other_pairs_Å": {"Al–Al": 3.62, "Cd–Al": 3.68, "Cd–Cd": 3.83}, "lowest_mixture_of_other_formulas": [{"formula": "CsAlF4", "space_group": "P-62m", "share_of_atoms": 0.667, "formation_energy_eV_per_atom": -3.653, "structure_is_from": "the Materials Project"}, {"formula": "CdF2", "space_group": "Fm-3m", "share_of_atoms": 0.333, "formation_energy_eV_per_atom": -2.495, "structure_is_from": "the Materials Project"}], "energy_above_that_mixture_meV_per_atom": -15}, "notes_on_the_results": {"notes": ["Through its 6 F, Cd shares corners with 2 Cd (Cd–F–Cd 123°) and 4 Al. Through its 6 F, Al shares corners with 4 Cd and 2 Al (Al–F–Al 173°). That count leaves out Cs.", "Another structure of this formula, one built by analogy with a form of CsAgAlF₆, in space group Pnma, lies 3 meV per atom below the crystal, which counts as a tie, and its volume is about 2% smaller.", "No moments survive from a start with parallel spins.", "The band gap is direct, at Γ."]}, "run_times": {"relaxation_and_ground_state": ["The learned potential PET-MAD, first guess at the structure, which DFT may not use (18 atoms): 13 s on 4 vCPUs (AMD EPYC).", "r²SCAN single point, 2 runs (18 atoms): 25 s (5×5×5 k-mesh) and 26 s (45 k-points, spin-polarised) on 4 vCPUs (Intel Xeon).", "r²SCAN relaxation (18 atoms, 45 k-points, 5 steps): 8 s on 16 vCPUs (Intel Xeon).", "r²SCAN single point with band energies (18 atoms, 45 k-points, bands at 54 k-points): 12 s on 16 vCPUs (Intel Xeon).", "r²SCAN single point with band energies (18 atoms, 45 k-points, bands at 4 k-points): 11 s on 4 vCPUs (Intel Xeon).", "Together these used 10 vCPU-minutes."]}}